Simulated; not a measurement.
{"formula": "TeO2", "space_group": "Ima2", "property": "quasiparticle band gap", "method": {"name": "G₀W₀ from r²SCAN, without phonons or spin–orbit coupling, but for the values that name the coupling", "program": "dft", "known_error": "In our tests on 25 oxides such as SnO₂, CaO and LaAlO₃, G₀W₀ from r²SCAN missed 12 measured band gaps by 0.4 eV on average, either way, and lay 0.3 above 13 edges of absorption."}, "notes": ["For the gap with spin–orbit coupling, each band edge is moved as the coupling moves it in r²SCAN.", "Excitons absorb light below this gap: by some tens of meV in a covalent semiconductor, by up to several tenths of an eV in an oxide, and by 1 to 4 eV where molecular ions or separate groups, such as NO₂⁻ or VO₄³⁻, hold them.", "The DFT code gives the quasiparticle levels, and our own scripts extrapolate them in plane waves and k-points and interpolate them onto a denser mesh of k-points.", "Coordinates of k are in the reciprocal axes of the conventional cell."], "structure": {"cell": {"a": 6.885, "b": 13.096, "c": 4.502}, "sites": [["Te", "4b", 0.25, 0.127, 0], ["Te", "4b", 0.25, 0.6437, 0.2071], ["O", "4b", 0.25, 0.5146, 0.517], ["O", "4b", 0.25, 0.7048, 0.5908], ["O", "8c", 0.0556, 0.148, 0.7104]], "relaxed_in": "r²SCAN", "starting_structure": "a calculated one from the Alexandria database"}, "values": {"band_gap_eV": 4.51, "gap_type": "indirect", "valence_top_at": "near k = (0.37, 0.83, 0.43)", "conduction_bottom_at": "near k = (0.5, 0.44, 0.43)", "least_direct_gap_eV": 4.59, "least_direct_gap_at": "near k = (0.55, 0.31, 0.42)", "numerical_error_eV": 0.08, "quasiparticle_weight_at_valence_top": 0.77, "quasiparticle_weight_at_conduction_bottom": 0.81, "gap_between_the_same_states_in_r²SCAN_eV": 3.22, "gap_between_the_same_states_with_bare_exchange_eV": 10.3, "band_gap_with_spin_orbit_eV": 4.38, "valence_top_with_spin_orbit_at": "near k = (0.31, 0.5, 0.5)", "conduction_bottom_with_spin_orbit_at": "zone-boundary point k = (0.5, 0.5, 0.5)", "least_direct_gap_with_spin_orbit_eV": 4.48}, "measured": ["Measured on TeO2 (α, P41212): optical gap 3.75 eV.", "Measured on TeO2 (amorphous): optical gap 3.37 eV.", "Measured on TeO2 (alpha-TeO2 (paratellurite), P41212): smallest direct gap 3.79 eV (powder, diffuse reflectance spectroscopy)."], "ground_state": {"method": "r²SCAN", "program": "dft", "energy_above_hull_meV_per_atom": 35, "band_gap_eV": 3.22, "band_gap_with_spin_orbit_eV": 3.07, "magnetic_order": "none"}, "notes_on_the_results": {"notes": ["At their nearest, the two edges' k-points lie 0.18 Å⁻¹ apart.", "On 32 k-points, with the screening and the empty bands cut off at 100 eV, G₀W₀'s gap is an unconverged 4.14 eV. Extrapolating the mesh, from 12 and 32 points, changes that by +0.03 eV. Extrapolating the basis, by runs with harder PAW files and cutoffs of up to 260 eV on a coarser mesh, and by a remainder that is fitted to higher cutoffs in small cells, changes it by +0.33 eV. An edge lies between the mesh's points, where the correction is interpolated. The numerical error is about ±0.08 eV, mostly from the basis.", "The remaining notes are on the crystal's structure and ground state.", "The crystal lies 35 meV per atom above another structure of this formula, a measured one (COD 1520934) in space group P2_12_12_1.", "Another structure of this formula, a measured one (COD 1530871) in space group P4_32_12, lies 34 meV per atom below the crystal."]}, "run_times": {"this_property": ["G₀W₀@r²SCAN quasiparticle energies with their ground state, 4 runs (12 atoms): from 10 s (4 k-points, 517 bands, 100 eV screening cutoff) to 39 s (4 k-points, 1,033 bands, 165 eV screening cutoff) on 4 vCPUs (AMD EPYC), summing to 91 s.", "G₀W₀@r²SCAN quasiparticle energies with their ground state, 2 runs (12 atoms): 11 s (32 k-points, 517 bands, 100 eV screening cutoff) and 28 s (4 k-points, 1,988 bands, 260 eV screening cutoff) on 16 vCPUs (AMD EPYC).", "r²SCAN single point with band energies, 2 runs (12 atoms, 48 k-points): 9 s (bands at 4 k-points) and 10 s (bands at 9 k-points) on 4 vCPUs (AMD EPYC).", "r²SCAN+SOC single point with band energies (12 atoms, 48 k-points, with a search for the band edges over many further k-points): 14 s on 16 vCPUs (AMD EPYC).", "Together these used 21 vCPU-minutes."]}}